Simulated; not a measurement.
{"formula": "KCu2TaS4", "space_group": "Ama2", "property": "band gap", "method": {"name": "HSE06, without phonons or spin–orbit coupling, but for the values that name the coupling", "program": "dft", "known_error": "In our tests on nine compounds of Cu with an early transition metal, HSE06 was usually too wide, by 0.3 eV on average, and in two such oxides of Ag it was within 0.25."}, "notes": ["HSE06's band edges were sought on its k-mesh, at points where the ground state's bands lie at or near their edges, and where its own levels pointed to a narrower gap. So a place that symmetry doesn't fix is usually taken from those bands, and is only rough.", "The change that spin–orbit coupling makes to the gap is from HSE06 made self-consistent with it.", "Coordinates of k are in the reciprocal axes of the conventional cell."], "values": {"band_gap_eV": 3.04, "gap_type": "indirect, but nearly direct", "valence_top_at": "zone-boundary point k = (0, 1, 0)", "conduction_bottom_at": "near k = (0, 0, 0.47)", "least_direct_gap_eV": 3.07, "least_direct_gap_at": "zone-boundary point k = (0, 0.5, 0.5)", "band_gap_with_spin_orbit_eV": 3.02, "least_direct_gap_with_spin_orbit_eV": 3.05}, "structure": {"cell": {"a": 7.47, "b": 18.433, "c": 5.505}, "sites": [["K", "4b", 0.25, 0.1789, 0], ["Cu", "4a", 0, 0, 0.2692], ["Cu", "4b", 0.25, 0.3952, 0.2501], ["Ta", "4b", 0.25, 0.3892, 0.7498], ["S", "4b", 0.25, 0.2918, 0.4953], ["S", "4b", 0.25, 0.4938, 0.5146], ["S", "8c", 0.0015, 0.3941, 0.9948]], "relaxed_in": "r²SCAN", "starting_structure": "a calculated one from the Open Quantum Materials Database"}, "ground_state": {"method": "r²SCAN", "program": "dft", "energy_above_hull_meV_per_atom": 0, "band_gap_eV": 2.22, "band_gap_with_spin_orbit_eV": 2.2, "magnetic_order": "none"}, "run_times": {"this_property": ["HSE06 single point with band energies, 2 runs (16 atoms): 24 s (15 k-points, bands at 3 k-points) and 55 s (36 k-points, bands at 5 k-points) on 16 vCPUs (AMD EPYC).", "HSE06+SOC single point with band energies (16 atoms, 15 k-points, bands at 3 k-points): 72 s on 32 vCPUs (AMD EPYC).", "Together these used 59 vCPU-minutes."]}}